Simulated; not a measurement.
{"formula": "CdIn4Sb4S", "space_group": "R3m", "property": "relaxed structure and formation energy", "method": {"name": "r²SCAN+rVV10", "program": "dft", "known_error": "On compounds with a large volume per atom in our tests, it missed measured formation enthalpies by 0.06 eV per atom and volumes by 1.7% on average. Its competing phases and elements may have used any of our builds. Put on one zero, their energies agreed within 0.13 meV per atom in nine of ten, but about one magnetic run in fifty ended in another state."}, "notes": ["A learned potential took the relaxation's first steps, and DFT finished it. No distortion of lower symmetry was looked for, except any that an order of spins or orbitals brings, so the crystal may be unstable against one.", "The values with spin–orbit coupling rest on a further run, with no atom moved. All the others leave it out.", "The hull is built from a list of measured and predicted phases of these elements, in the same method. Most of those were relaxed by a learned potential and then loosely by DFT, which in a few left the potential's cell as it was.", "A label such as In1 counts that element's sites, in the structure's order.", "The formation energy is relative to hcp Cd, fcc In, rhombohedral Sb and orthorhombic S₈.", "Our list of phases has no other structure of this formula, so none was compared."], "caution": "Some of these results are doubtful; see the notes after them.", "values": {"formation_energy_eV_per_atom": -0.282, "energy_above_hull_meV_per_atom": 36, "cohesive_energy_eV_per_atom": 2.9, "band_gap_eV": 0.0, "states_at_fermi_level_per_eV_per_atom": 0.002, "unenhanced_sommerfeld_coefficient_mJ_per_K2_per_mol_of_atoms": 0.005, "density_g_per_cm3": 5.51, "volume_Å3_per_atom": 32.86, "magnetic_order": "none", "formation_energy_with_spin_orbit_eV_per_atom": -0.283, "band_gap_with_spin_orbit_eV": 0.0, "states_at_fermi_level_with_spin_orbit_per_eV_per_atom": 0.0, "dimensions_of_bonding": 3, "is_polar": true, "nearest_neighbours_Å": {"In–S": 2.51, "Cd–S": 2.73, "Cd–Sb": 2.77, "In–Sb": 2.79}, "neighbours": {"Cd": "3 S at 2.73 Å and 1 Sb at 2.77 Å [CdS₃Sb tetrahedron, angles 106 to 113°]", "In1, In3 and In4": "4 Sb at 2.80 to 2.83 Å [tetrahedron]", "In2": "1 S at 2.51 Å and 3 Sb at 2.79 Å [InSSb₃ tetrahedron]", "Sb1, Sb2 and Sb3": "4 In at 2.79 to 2.83 Å [tetrahedron]", "Sb4": "1 Cd at 2.77 Å and 3 In at 2.80 Å", "S": "1 In at 2.51 Å and 3 Cd at 2.73 Å [SInCd₃ tetrahedron, angles 106 to 113°]"}, "lowest_mixture_of_other_formulas": [{"formula": "InSb", "space_group": "F-43m", "share_of_atoms": 0.8, "formation_energy_eV_per_atom": -0.201, "structure_is_from": "the Materials Project"}, {"formula": "CdS", "space_group": "P6_3mc", "share_of_atoms": 0.2, "formation_energy_eV_per_atom": -0.786, "structure_is_from": "the Materials Project"}], "energy_above_that_mixture_meV_per_atom": 36}, "structure": {"cell": {"a": 4.547, "c": 55.059}, "sites": [["Cd", "3a", 0, 0, 0], ["In", "3a", 0, 0, 0.1965], ["In", "3a", 0, 0, 0.3922], ["In", "3a", 0, 0, 0.5988], ["In", "3a", 0, 0, 0.7942], ["Sb", "3a", 0, 0, 0.1451], ["Sb", "3a", 0, 0, 0.5474], ["Sb", "3a", 0, 0, 0.7428], ["Sb", "3a", 0, 0, 0.9496], ["S", "3a", 0, 0, 0.3467]], "relaxed_in": "r²SCAN+rVV10", "before_relaxation": {"source": "a calculated one, made by putting other elements into a structure from the Materials Project or the Crystallography Open Database and relaxing it with the learned potential PET-OMat", "space_group": "R3m", "cell": {"a": 4.619, "c": 56.316}, "sites": [["Cd", "3a", 0, 0, 0], ["In", "3a", 0, 0, 0.1967], ["In", "3a", 0, 0, 0.3925], ["In", "3a", 0, 0, 0.5988], ["In", "3a", 0, 0, 0.7945], ["Sb", "3a", 0, 0, 0.1455], ["Sb", "3a", 0, 0, 0.5477], ["Sb", "3a", 0, 0, 0.7433], ["Sb", "3a", 0, 0, 0.9499], ["S", "3a", 0, 0, 0.3473]]}}, "notes_on_the_results": {"notes": ["The states at the Fermi level are averaged over about 0.1 eV. The mesh of k-points doesn't resolve so few, so they and the Sommerfeld coefficient are only rough.", "Through its 3 S, Cd shares corners with 6 Cd (Cd–S–Cd 113°). That count leaves out In and Sb.", "No moments survive from a start with parallel spins.", "Any gap is under 0.05 eV, as the valence and conduction bands touch or nearly do. They are at most 0.02 eV apart.", "With spin–orbit coupling any gap is at most 0.03 eV.", "Its bands, in r²SCAN+rVV10, touch or overlap only slightly, and that functional can close a real gap."]}, "run_times": {"relaxation_and_ground_state": ["r²SCAN+rVV10 single point, 3 runs (10 atoms): from 14 s (121 k-points, light settings) to 21 s (121 k-points, spin-polarised, light settings) on 4 vCPUs (AMD EPYC), summing to 51 s.", "r²SCAN+rVV10 single point (10 atoms, 289 k-points): 9 s on 16 vCPUs (AMD EPYC).", "r²SCAN+rVV10 relaxation (10 atoms, 128 k-points, 5 steps): 13 s on 16 vCPUs (AMD EPYC).", "r²SCAN+rVV10 single point with band energies, 2 runs (10 atoms, 169 k-points): 17 s (bands at 88 k-points) and 34 s (bands at 266 k-points) on 16 vCPUs (AMD EPYC).", "r²SCAN+rVV10 single point with band energies (10 atoms, 169 k-points, bands at 3 k-points): 16 s on 4 vCPUs (AMD EPYC).", "r²SCAN+rVV10 single point with density of states (10 atoms, 100 k-points, 800-point k-mesh for the density of states): 21 s on 16 vCPUs (AMD EPYC).", "r²SCAN+rVV10+SOC single point with density of states (10 atoms, 100 k-points, 800-point k-mesh for the density of states): 2.0 min on 16 vCPUs (AMD EPYC).", "r²SCAN+rVV10+SOC single point with band energies (10 atoms, 100 k-points, bands at 7 k-points): 19 s on 16 vCPUs (AMD EPYC).", "Together these used 67 vCPU-minutes."]}}